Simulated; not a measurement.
{"formula": "Cs3NaRe6(CN)6S8", "space_group": "Pmna", "property": "spin–orbit splittings at the band edges", "method": {"name": "r²SCAN with spin–orbit coupling", "program": "dft", "known_error": "In our tests on 11 semiconductors with no atom heavier than tellurium, r²SCAN's split-off energies were typically 5% under the measured ones (in Carrier and Wei, arXiv:cond-mat/0403409), while its gaps are usually too narrow, and its spin splittings have had only one test against measurement (Sakano et al., arXiv:1205.3005)."}, "notes": ["The bands, and so the gap, were made self-consistent with spin–orbit coupling, with no atom moved.", "The crystal has an inversion, which with time reversal keeps every level twofold, so no band's spins are split.", "The remaining notes are on the crystal's structure and ground state.", "The gap in r²SCAN is typically 20 to 30% too narrow, by our tests.", "With spin–orbit coupling a gap in r²SCAN is usually too narrow, so it needn't be nearer the real one than the gap without."], "caution": "Some of these results are doubtful; see the notes after them.", "values": {"r²SCAN_gap_without_the_coupling_eV": 2.35, "r²SCAN_gap_with_the_coupling_eV": 2.2, "valence_top_at": "Γ", "conduction_bottom_at": "Γ", "valence_spin_splitting_meV": 0, "valence_spin_splitting_coefficient_α_eV_Å": 0, "conduction_spin_splitting_meV": 0, "conduction_spin_splitting_coefficient_α_eV_Å": 0}, "structure": {"cell": {"a": 11.295, "b": 8.891, "c": 13.512}, "sites": [["Cs", "2a", 0, 0, 0], ["Cs", "4g", 0.25, 0.4286, 0.25], ["Na", "2d", 0, 0.5, 0], ["Re", "4h", 0, 0.0759, 0.373], ["Re", "8i", 0.1153, 0.1362, 0.5348], ["C", "4h", 0, 0.1851, 0.2348], ["C", "8i", 0.2444, 0.2823, 0.9336], ["N", "4h", 0, 0.2611, 0.1643], ["N", "8i", 0.1607, 0.3569, 0.9228], ["S", "4h", 0, 0.1837, 0.6827], ["S", "4h", 0, 0.3224, 0.4478], ["S", "8i", 0.2127, 0.0686, 0.3818]], "relaxed_in": "r²SCAN", "starting_structure": "a calculated one from the Open Quantum Materials Database"}, "ground_state": {"method": "r²SCAN", "program": "dft", "energy_above_hull_meV_per_atom": 22, "magnetic_order": "none"}, "notes_on_the_results": {"notes": ["Without the coupling, the conduction edge at Γ has three levels within 88 meV. With it, the second pair of levels there lies 54 meV higher than the first, and the third 176 meV higher. The closest fit to one threefold level has a split-off energy of 137 meV, with the reverse of the coupling's sign in p orbitals. That doesn't count as a value, since without the coupling another level lies only 11 meV beyond them, and may be among those pairs.", "Without the coupling, the valence edge isn't a threefold level that lies clear of the other bands, so it gets no split-off energy.", "The remaining notes are on the crystal's structure and ground state.", "The ground state's band edges weren't searched for again with spin–orbit coupling, so its gap with that may be too wide."]}, "run_times": {"this_property": ["r²SCAN+SOC single point with band energies (60 atoms, 8 k-points, with a search for the band edges over many further k-points): 75 s on 16 vCPUs (AMD EPYC)."]}}